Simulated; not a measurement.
{"formula": "NaSc(HPO4)2", "space_group": "Cc", "property": "surface energy and band edges", "of": {"face": "(0 0 1)", "terminations": ["O, with H at 0.15 Å, O (out of PO2) at 0.66 Å, O at 0.80 Å, H at 0.97 Å, PO at 1.28 Å, Na at 1.54 Å, PO (out of PO3) at 1.83 Å and Na at 2.17 Å beneath it as cut", "2 O (out of PO3), with O at 0.95 Å, PO (out of PO2) at 1.17 Å, P at 1.32 Å, 2 O at 1.47 Å and Sc at 2.18 Å beneath it as cut"]}, "method": {"name": "r²SCAN on a slab", "program": "dft"}, "notes": ["The cut isn't flat, but goes round some atoms.", "The slab's two sides differ, so its energy and stress are their means, and any pair of numbers is in the order of the terminations.", "The slab is bare and stoichiometric. A learned potential (PET-OMat) chose its cut.", "The remaining notes are on the crystal's structure and ground state.", "The gap in r²SCAN is typically 20 to 30% too narrow, by our tests."], "caution": "Some of these results are doubtful; see the notes after them.", "values": {"mean_surface_energy_J_per_m2": null, "ionisation_energy_eV": null, "electron_affinity_eV": null}, "structure": {"cell": {"a": 10.41, "b": 16.367, "c": 9.067, "beta": 122.83}, "sites": [["Na", "4a", 0, 0.1726, 0], ["Na", "4a", 0.0625, 0.311, 0.5822], ["Sc", "4a", 0.4321, 0.1118, 0.3296], ["Sc", "4a", 0.4593, 0.3645, 0.8644], ["H", "4a", 0.2472, 0.0615, 0.9674], ["H", "4a", 0.2437, 0.384, 0.1572], ["H", "4a", 0.3259, 0.4915, 0.4528], ["H", "4a", 0.3732, 0.0783, 0.7653], ["P", "4a", 0.1182, 0.0018, 0.7166], ["P", "4a", 0.139, 0.4838, 0.6911], ["P", "4a", 0.2646, 0.2749, 0.0404], ["P", "4a", 0.3352, 0.1904, 0.6165], ["O", "4a", 0.0022, 0.0411, 0.5411], ["O", "4a", 0.0504, 0.0766, 0.2363], ["O", "4a", 0.0979, 0.4543, 0.0461], ["O", "4a", 0.0972, 0.2939, 0.9], ["O", "4a", 0.1462, 0.0663, 0.8612], ["O", "4a", 0.1656, 0.1915, 0.5489], ["O", "4a", 0.2292, 0.4646, 0.3658], ["O", "4a", 0.2449, 0.4163, 0.702], ["O", "4a", 0.2724, 0.0144, 0.2377], ["O", "4a", 0.2815, 0.1898, 0.1179], ["O", "4a", 0.3154, 0.6626, 0.6978], ["O", "4a", 0.3676, 0.2859, 0.9711], ["O", "4a", 0.362, 0.1594, 0.478], ["O", "4a", 0.4089, 0.2739, 0.68], ["O", "4a", 0.4204, 0.1328, 0.7847], ["O", "4a", 0.4959, 0.0559, 0.1678]], "relaxed_in": "r²SCAN", "starting_structure": "a measured one from the Crystallography Open Database", "slab": {"atoms": 168, "thickness_A": 22.9, "surface_cell": {"a": 9.7, "b": 9.7, "gamma": 115.1}}}, "ground_state": {"method": "r²SCAN", "program": "dft", "energy_above_hull_meV_per_atom": 0, "magnetic_order": "none"}, "notes_on_the_results": {"notes": ["As cut, the slab has an electric field inside, from a polar cut or from charge that passes between its sides, and it wasn't relaxed. Another termination of this face needn't have one. Such a field tilts a slab's levels, and makes its energy depend on its thickness. So its figures are unreliable, and none is given as a value.", "The cut breaks 7.0 Na–O (2.35 to 2.72 Å) and 4.7 Sc–O (2.08 to 2.12 Å) bonds per nm², besides 4.7 H···O (1.73 to 2.22 Å) hydrogen bonds, for the two new faces together."], "on_the_method": {"known_error": "None applies, since it gives no value."}}, "run_times": {"this_property": ["The learned potential PET-OMat, first guess at the structure, which DFT may not use (56 atoms): 75 s on 4 vCPUs (AMD EPYC).", "The learned potential PET-OMat, screening and relaxations of candidate slabs, 6 runs: from 7.0 min (at most 128 atoms, 1 face) to 32 min (at most 200 atoms, 7 faces) on 16 vCPUs (AMD EPYC), summing to 84 min.", "r²SCAN relaxation in a fixed cell, 2 runs (4 k-points, cell with vacuum): 71 s (168 atoms, 8 steps) and 86 s (112 atoms, 11 steps) on 16 vCPUs (AMD EPYC).", "r²SCAN single point, 26 runs: from 16 s (56 atoms, 20 k-points) to 15 min (168 atoms, 30 k-points, cell with vacuum) on 16 vCPUs, summing to 1.8 h.", "r²SCAN single point with band energies, 2 runs: 9 s (56 atoms, 16 k-points, bands at 1 k-point) and 6.7 min (168 atoms, 9 k-points, bands at 14 k-points, cell with vacuum) on 16 vCPUs.", "r²SCAN single point with band energies (56 atoms, 8 k-points, bands at 1 k-point): 36 s on 4 vCPUs (Intel Xeon).", "HSE06 single point with band energies (56 atoms, 8 k-points, bands at 2 k-points): 40 s on 16 vCPUs (AMD EPYC).", "HSE06 single point (112 atoms, 4 k-points, cell with vacuum): 6.0 min on 16 vCPUs (Intel Xeon).", "Together these used 56 vCPU-hours.", "These runs were for 8 cuts of its faces together."]}}